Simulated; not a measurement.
{"formula": "Ag2NiO2", "space_group": "C2/m", "property": "optical response and colour of a metal", "method": {"name": "r²SCAN", "program": "dft", "known_error": "In our tests on 21 metals, its reflectance near 633 nm missed the measured one by 4 percentage points in the median, but by 19 to 28 in copper, TiN and AuAl₂, and in an earlier test by 38 in VN."}, "notes": ["The spectrum is that of independent particles, without local fields or spin–orbit coupling. The free electrons' damping isn't calculated, but taken as 0.1 eV. The transitions between bands are smeared by 0.1 eV, and their lifetimes, which would smooth peaks and dips, are left out.", "A reflectance is a flat surface's at normal incidence, and the colour is that of its mirror reflection in daylight. They and ε are means over polarisations. The film is free-standing and has that mean ε, and the sunlight is AM1.5G. The sphere is far smaller than the wavelength, and a value for a range is a mean over photon energy. The dip is the lowest clear local minimum from 390 to 750 nm, and its place is only rough.", "r²SCAN puts the filled d bands of Ag too high, so any transitions from them begin too low, in a true metal by some tenths of an eV. These are the figures of the magnetic order that is given, and can change much with that order. The plasma energy and colour can be far off if the moments are false.", "The lowest plasmon is taken as the first energy at which ε₁ rises through zero with an ε₂ under 2, or under 5 if that zero is sharp.", "The remaining notes are on the crystal's structure and ground state.", "A real form can lie above another if it is made at high pressure or temperature. DFT can also misrank two forms, as r²SCAN puts rutile above anatase, and hcp Co above bcc.", "Without a U, r²SCAN can turn an insulating oxide or halide with moments into a metal.", "r²SCAN can give a metal moments that are too large, or that the real one lacks, and can choose the wrong order."], "caution": "The crystal's structure or ground state is in some doubt; see the notes after the results.", "structure": {"cell": {"a": 4.991, "b": 2.917, "c": 8.213, "beta": 93.36}, "sites": [["Ag", "4i", 0.1886, 0, 0.6397], ["Ni", "2a", 0, 0, 0], ["O", "4i", 0.3316, 0, 0.1233]], "relaxed_in": "r²SCAN", "starting_structure": "a measured one from the Crystallography Open Database"}, "values": {"unscreened_plasma_energy_of_free_electrons_eV": 3.43, "least_unscreened_plasma_energy_over_polarisations_eV": 2.22, "polarisation_of_plasmon_and_onset": "in the direction in which the crystal conducts best", "lowest_plasmon_eV": null, "interband_onset_eV": null, "reflectance_percent": {"450 nm": 32, "550 nm": 35, "633 nm": 34, "650 nm": 35}, "permittivity_at_633_nm": {"ε1": 3.4, "ε2": 8.5}, "dip_in_reflectance": {"wavelength_nm": 460, "reflectance_percent": 31}, "interband_ε2": {"0.5 eV": 27, "0.75 eV": 21, "1 eV": 16, "1.25 eV": 10, "1.5 eV": 8.6, "2 eV": 8.5, "3 eV": 8.3, "5 eV": 4.0}, "colour_CIELAB": {"L*": 65, "a*": 0, "b*": 3, "C*": 3}, "sunlight_absorbed_by_an_opaque_piece_percent": 56, "daylight_through_a_10_nm_film_percent": 46, "width_of_hyperbolic_range_eV": 0.0, "absorption_of_a_small_sphere_in_water_um2_per_um3": {"400 to 700 nm": 19, "700 to 1350 nm": 11}, "mean_interband_ε2_from_800_to_2500_nm": 16}, "ground_state": {"method": "r²SCAN", "program": "dft", "energy_above_hull_meV_per_atom": 34, "magnetic_order": "antiferromagnetic", "kind_of_order_is_decided_in_this_method": false}, "notes_on_the_results": {"notes": ["The free electrons' plasma energy is 3.43 eV (3.9 along a, 3.9 along b and 2.2 perpendicular to the ab plane). The plasmon is given for light polarised in the direction in which the crystal conducts best. That polarisation's ε₁ first rises through zero at 1.84 eV, but with an ε₂ of 7.0 that is too damped to count as a plasmon. That polarisation has no plasmon up to 24 eV.", "Up to 8 eV, the mean ε₂ of the transitions between bands has local peaks of 9.0 at 3.4 eV and 3.7 at 6.9 eV. For light polarised in the direction in which the crystal conducts best, the ε₂ of the transitions between bands is already over 1 at 0.3 eV, the lowest energy that is looked at, so no onset is given.", "At 633 nm, depending on the polarisation, the reflectance runs from 33 to 37%, a contrast of 4 points.", "The absorption of a small sphere of it in water has no strong, clear peak between 0.5 and 5 eV, but rises to 82 μm² per μm³ by 5 eV. The sphere's plasmon needs ε₁ near −3.5 and a small ε₂.", "From 4.69 eV to 6.24 eV, ε₁ is negative for one polarisation and positive for another, and that is the widest of several such stretches. But to count as hyperbolic it has to be larger in size than ε₂ in both, and no such range is 0.05 eV wide. Within that stretch it comes nearest at 5.92 eV, where ε is −0.84 + 3.2i at 21° from c and 1.2 + 2.7i along b.", "The remaining notes are on the crystal's structure and ground state.", "The crystal's relaxation began in space group R-3m with 5 atoms in the primitive cell, and didn't keep that symmetry.", "Another structure of this formula, in space group C2/m too, with much the same sites but 5% larger in volume, lies 25 meV per atom below the crystal.", "The magnetic order is undecided, since the lowest states are too close to rank with confidence."]}, "run_times": {"this_property": ["r²SCAN single point with independent-particle optics (10 atoms, 784 k-points, 49 empty bands, spin-polarised): 87 min on 16 vCPUs (AMD EPYC)."]}}